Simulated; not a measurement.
{"formula": "BaAlSi4O3N5", "space_group": "Cmc2_1", "property": "elastic stiffness", "method": {"name": "r²SCAN, from the stresses under strains of about 1% with the atoms relaxed, at 0 K", "program": "dft", "known_error": "In our tests of r²SCAN on semiconductors and insulators without moments, the bulk modulus was typically 6% from the measured one (167 crystals), and the shear modulus 4%, mostly too high (57)."}, "notes": ["The constants are the independent ones, in Voigt's notation, with x along a and y in the plane of a and b.", "The first three moduli are a polycrystal's, as Hill's means of Reuss's and Voigt's bounds, and they give the sound speeds and the Debye temperature. The hydrostatic bulk modulus is a single crystal's, in the limit of zero pressure. The minimum conductivity is Cahill's estimate of what vibrations alone would carry in the same solid fully disordered, at high temperature, and isn't the crystal's.", "An elastically stable crystal can still have unstable vibrations.", "The remaining notes are on the crystal's structure and ground state.", "The gap in r²SCAN is typically 20 to 30% too narrow, by our tests."], "structure": {"cell": {"a": 5.631, "b": 13.701, "c": 9.377}, "sites": [["Ba", "4a", 0, 0.0274, 0], ["Al", "4a", 0, 0.4714, 0.2712], ["Si", "4a", 0, 0.2891, 0.0607], ["Si", "4a", 0, 0.2976, 0.5029], ["Si", "8b", 0.2488, 0.3279, 0.7826], ["O", "4a", 0, 0.4, 0.1165], ["O", "8b", 0.2471, 0.4468, 0.7622], ["N", "4a", 0, 0.1999, 0.3788], ["N", "4a", 0, 0.2908, 0.875], ["N", "4a", 0, 0.4076, 0.4349], ["N", "8b", 0.2484, 0.2235, 0.1139]], "relaxed_in": "r²SCAN", "starting_structure": "a calculated one from the Open Quantum Materials Database"}, "values": {"bulk_modulus_GPa": 149, "shear_modulus_GPa": 81.8, "young_modulus_GPa": 207, "poisson_ratio": 0.27, "elastically_stable": true, "elastic_constants_GPa": {"C11": 325, "C12": 60.5, "C13": 93.2, "C22": 223, "C23": 106, "C33": 293, "C44": 93.4, "C55": 95.8, "C66": 46.9}, "density_g_per_cm3": 3.62, "hydrostatic_bulk_modulus_GPa": 147, "bulk_modulus_bounds_GPa": [147, 151], "shear_modulus_bounds_GPa": [77.5, 86.0], "universal_anisotropy_index": 0.57, "bulk_over_shear_modulus": 1.82, "young_moduli_along_x_y_z_GPa": [291, 182, 229], "linear_compressibilities_along_x_y_z_per_TPa": [2.02, 3.16, 1.62], "longitudinal_sound_speed_km_per_s": 8.44, "transverse_sound_speed_km_per_s": 4.75, "mean_sound_speed_km_per_s": 5.28, "debye_temperature_K": 671, "minimum_lattice_thermal_conductivity_W_per_m_K": 1.8}, "ground_state": {"method": "r²SCAN", "program": "dft", "energy_above_hull_meV_per_atom": 40, "magnetic_order": "none"}, "run_times": {"this_property": ["r²SCAN relaxation in a fixed cell for the elastic constants, 7 runs (28 atoms, 75 k-points): from 16 s (3 steps) to 38 s (6 steps) on 16 vCPUs (AMD EPYC), summing to 3.4 min."]}}